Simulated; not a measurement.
{"material": "amorphous Fe₅₆Co₂₄B₂₀", "nominal_atomic_percent": {"B": 20.0, "Co": 24.0, "Fe": 56.0}, "how_its_cells_were_made": "The learned potential PET-OMat-S 1.0 cooled 4 melts of about 100 atoms (starting temperature 2500 to 2800 K) at 68 to 78 K/ps, with its pressure corrected to DFT's, to 45% of their starting temperature, and then to 300 K in a few ps. VASP, in r²SCAN at one k-point, with collinear spin from a ferromagnetic start, then relaxed each glass's atoms and volume at 0 K. So fast a quench leaves more disorder than a real glass has, and the composition may really crystallise or unmix.", "cell": "Number 2 of 4. One cell's values scatter about the glass's.", "atoms_in_the_cell": {"B": 20, "Co": 24, "Fe": 56}, "structure": {"method": "A learned potential's quench, relaxed in r²SCAN by VASP.", "cubic_cell_side_angstrom": 10.111, "positions_angstrom": {"B": [[8.36, 1.32, 0.28], [6.27, 7.98, 8.67], [8.93, 7.28, 0.63], [0.74, 6.21, 6.13], [4.04, 2.89, 9.15], [5.81, 9.57, 7.7], [1.38, 4.26, 0.92], [0.19, 3.01, 6.26], [3.9, 6.09, 1.59], [9.35, 9.23, 8.52], [7.15, 1.53, 2.79], [2.74, 1.26, 5.34], [6.65, 2.51, 5.36], [1.51, 4.92, 9.16], [3.19, 8.64, 8.44], [7.63, 9.78, 2.64], [1.57, 9.02, 3.3], [6.49, 6.3, 9.46], [6.36, 6.63, 2.24], [9.29, 9.6, 5.47]], "Co": [[6.72, 1.14, 6.91], [10.07, 5.8, 7.94], [5.76, 4.08, 9.51], [7.95, 4.77, 8.73], [1.39, 9.45, 8.07], [2.6, 8.47, 0.22], [8.14, 8.1, 4.81], [1.1, 10.01, 1.19], [1.74, 4.47, 6.88], [5.73, 3.35, 7.25], [1.97, 2.96, 9.09], [3.94, 3.77, 5.07], [9.94, 5.56, 0.19], [6.23, 6.94, 5.54], [8.07, 2.98, 3.94], [1.49, 0.94, 3.32], [5.72, 9.35, 5.57], [3.42, 9.72, 4.2], [1.76, 2.95, 4.98], [2.11, 6.23, 0.63], [4.17, 7.69, 4.73], [4.65, 8.03, 1.83], [0.35, 7.85, 9.51], [3.46, 4.3, 0.38]], "Fe": [[9.8, 4.58, 4.93], [6.3, 4.57, 5.36], [10.0, 8.07, 6.85], [1.21, 9.81, 5.42], [9.13, 1.4, 2.21], [8.88, 9.41, 0.8], [5.41, 1.4, 8.89], [3.68, 4.86, 8.27], [3.47, 2.08, 3.35], [4.49, 6.77, 9.68], [2.33, 7.82, 6.07], [7.58, 5.64, 0.86], [5.5, 4.75, 1.62], [0.28, 7.39, 4.42], [5.72, 3.06, 3.38], [4.86, 9.28, 9.59], [8.21, 3.19, 6.46], [7.57, 5.76, 3.8], [0.11, 0.99, 9.43], [2.92, 0.79, 9.33], [2.67, 7.27, 2.93], [2.98, 4.4, 2.63], [4.84, 5.83, 3.61], [9.19, 0.8, 7.11], [0.65, 5.61, 2.62], [4.9, 1.48, 5.33], [3.59, 10.07, 6.88], [7.47, 9.97, 9.02], [2.15, 6.81, 8.25], [9.97, 3.41, 8.19], [4.68, 7.85, 7.3], [0.74, 3.22, 2.94], [6.48, 0.47, 1.02], [3.43, 0.03, 1.76], [5.47, 0.43, 3.18], [7.76, 2.4, 8.79], [7.15, 2.91, 1.13], [4.62, 2.25, 1.05], [9.66, 9.54, 3.38], [8.4, 7.53, 2.52], [1.98, 2.16, 1.19], [1.41, 1.56, 7.1], [6.11, 5.85, 7.57], [2.15, 5.55, 4.67], [7.58, 0.55, 4.69], [8.42, 6.1, 6.31], [6.25, 8.28, 3.45], [3.52, 2.49, 7.13], [8.8, 4.36, 2.29], [4.06, 5.78, 6.17], [9.82, 1.6, 4.82], [0.57, 7.82, 1.79], [8.27, 7.27, 8.81], [9.67, 3.13, 0.46], [7.67, 8.79, 6.97], [6.76, 8.01, 0.65]]}}, "density": {"method": "The volume that VASP's r²SCAN gave after the learned potential's quench.", "known_error": "Against 31 measured amorphous metals it was 3% high on average, and its root-mean-square error in a change was 9%.", "g_per_cm3": 7.64}}